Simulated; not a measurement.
{"formula": "YNi3Si2", "space_group": "C2/m", "property": "plasma frequency and Fermi velocity", "method": {"name": "r²SCAN", "program": "The DFT code and BoltzTraP2 26.3.1", "known_error": "In our tests on 28 metals, its plasma frequencies missed the measured ones by 13% in the median and were mostly too high, most of all in the magnets Fe and FeSn, at 1.7 and 2.6 times the measured."}, "notes": ["BoltzTraP2 interpolated the bands from 614 irreducible k-points. The sums over the Fermi surface are at 300 K, without spin–orbit coupling. The plasma frequency is Drude's, unscreened. All electrons are taken to have one mean free path λ, which isn't calculated. Correlations that make electrons heavier are left out.", "These are the figures of the magnetic order that is given, and can change much with that order."], "caution": "The crystal's structure or ground state is in some doubt; see the notes after the results.", "structure": {"cell": {"a": 15.157, "b": 3.756, "c": 9.227, "beta": 107.51}, "sites": [["Y", "2a", 0, 0, 0], ["Y", "4i", 0.1552, 0, 0.6984], ["Ni", "2d", 0, 0.5, 0.5], ["Ni", "4i", 0.0483, 0, 0.3409], ["Ni", "4i", 0.2165, 0, 0.3929], ["Ni", "4i", 0.323, 0, 0.0311], ["Ni", "4i", 0.3732, 0, 0.7964], ["Si", "4i", 0.2002, 0, 0.1307], ["Si", "4i", 0.3608, 0, 0.5501], ["Si", "4i", 0.4709, 0, 0.2291]], "relaxed_in": "r²SCAN", "starting_structure": "a calculated one from the Alexandria database"}, "values": {"plasma_frequency_eV": 2.78, "rms_fermi_velocity_1e5_m_per_s": 3.03, "resistivity_times_mean_free_path_1e-16_ohm_m2": 20.8, "lowest_plasma_frequency_eV": 2.4, "highest_plasma_frequency_eV": 3.15, "resistivity_times_mean_free_path_along_best_axis_1e-16_ohm_m2": 15.8, "resistivity_times_mean_free_path_along_worst_axis_1e-16_ohm_m2": 26.5, "spin_polarisation_of_current_percent": 6}, "ground_state": {"method": "r²SCAN", "program": "dft", "energy_above_hull_meV_per_atom": 0, "magnetic_order": "ferromagnetic", "kind_of_order_is_decided_in_this_method": false}, "notes_on_the_results": {"notes": ["The plasma frequency is 3.15 eV along b, 2.73 at 6° from [101] and 2.40 at 22° from [10−1], with a root mean square of 2.78.", "The resistivity times λ is 15.8 × 10⁻¹⁶ Ω m² along b, 23.1 at 7° from [101] and 26.5 at 22° from [10−1], with a harmonic mean of 20.8.", "The mean plasma frequency is 2.02 eV for the majority spin and 1.91 eV for the minority spin, which add in squares. In these sums the two spins have 0.23 and 0.22 states per eV and atom, with root-mean-square velocities of 3.08 and 2.97 × 10⁵ m/s. With one relaxation time, the current's spin polarisation is 6%, in favour of the majority spin.", "The remaining notes are on the crystal's structure and ground state.", "The magnetic order is undecided, since the lowest states are too close to rank with confidence. DFT often gives a metal weak moments that the real one lacks, so this one's may not be real."]}, "run_times": {"this_property": ["r²SCAN single point with band energies, 6 runs (18 atoms, 432 k-points, spin-polarised): from 51 s (bands at 307 k-points) to 1.7 min (bands at 320 k-points) on 16 vCPUs, summing to 7.0 min.", "BoltzTraP2, band interpolation and Boltzmann transport, 3 runs (18 atoms): from 4 s (18 bands, 82 irreducible k-points) to 7 s (20 bands, 614 irreducible k-points) on 4 vCPUs (Intel Xeon), summing to 15 s.", "Together these used 1.9 vCPU-hours."]}}